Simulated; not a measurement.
{"property": "hyperfine couplings of a paramagnetic defect, as ESR and ENDOR would see them", "host": "bixbyite In₂O₃", "formula": "In2O3", "defect": "an interstitial H next to an interstitial O", "symbol": "H_i–O_i", "charge": 0, "spin_S": "1/2", "method": "Every coupling is calculated by DFT, and not measured, in the plane-wave PAW program VASP 6.6.1 (a patched build), with the tensors as in Szász, Hornos, Marsman and Gali (Phys. Rev. B 88, 075202). Each is under its method's name: the screened hybrid HSE06; DD-PBE0, an unscreened hybrid with a share of 1/ε∞ = 0.232 of exact exchange (with ε∞ from r²SCAN in our DFT code); the meta-GGA r²SCAN; or the GGA PBEsol. With less exact exchange a trapped carrier tends to spread further. The cell has 160 sites, on r²SCAN's lattice from our DFT code, with the Γ point alone, a cutoff of 400 eV and the PAW files H, In_d and O. The starting structure and the spin came from an earlier search over sites, shapes and spins, in r²SCAN and HSE06 in our DFT code. HSE06 relaxed it at that spin, aiming at forces under 0.05 eV/Å. Each method was then made self-consistent at that one structure and spin, from HSE06's orbitals. The contact term includes VASP's perturbative term for the core's polarisation at O, which VASP finds with a GGA's potential in every method. It leaves out the frozen core's polarisation at In. The calculation is scalar-relativistic, with no spin–orbit coupling, and so has no g shift and no orbital term. It has no vibrations either. Nuclear spins, moments and abundances are from EasySpin's table, after Stone (IAEA INDC(NDS)-0658 and 0650).", "lab_check": "For nuclei other than transition-metal guests' own, the method passed its check against 73 measured couplings of 45 centres: HSE06's median error in a coupling's size was 7%, with 65 within 30%. DD-PBE0's was 7%, r²SCAN's 10% and PBEsol's 19%. HSE06's median error in 16 measured quadrupole couplings' sizes was 8%, and 58 of 71 centres had the point group of their source's model. Signs weren't checked, and many of the measured values were read from abstracts or from others' tables. Another 8 measured centres have no finished calculation.", "known_error": "In tests in HSE06 on a few centres, the largest coupling of the atom with the most spin changed by up to 7% in a cell twice as large (5 centres, in SiC, AlN, Si₃N₄ and HfO₂), by up to 3% with a higher cutoff and finer grids (9 centres), and by under 1% when relaxed further (10). In the first two of those tests, weaker couplings changed by up to 11% and 6%. All of those were at the Γ point. For five more centres in smaller cells of InGaZnO₄, In₂O₃ and ZnO, three of them at a mean-value point, the higher cutoff and finer grids changed none by over 4%. In narrower gaps the spin reaches further, and the errors are larger: for Se⁺ in Si, in PBEsol, 512 sites on a mesh changed the nearest Si's coupling by about 20%, and a weaker one by over a factor of two. Each PAW file was tested on a few small radicals or free ions, against all-electron X2C in PySCF in the same functional, with the coupling's operator by our own code. Each isotope below has VASP's error in a for the worst test with s-like spin, and for the worst with pure p or d spin, whose a comes from polarisation alone, where there was such a test. Those errors are percentages of the all-electron HSE06 value, and a positive one lies on the side away from zero. With p or d spin, much of r²SCAN's and PBEsol's difference from HSE06 in a is this error in the core's treatment, so b and the atoms' spins compare the functionals more fairly. The field gradients weren't tested in that way. Quadrupole couplings of B, Zn, Ga, Ge and In may be somewhat off. Searching 61 defects again, with three times the random moves, found a lower state at 7 of their 183 stable charges (4%).", "definitions": "Couplings are for H = S·A·I, with the state's whole spin S, and include the sign of the isotope's magnetic moment. The isotropic part a is the contact term. The axial part b is half of the dipolar principal value of largest size, so an axial tensor has a + 2b along its axis and a − b across it. At g = 2, 28.0 MHz splits a line by 1 mT. Vzz is the electric field gradient's principal value of largest size, and η is |Vxx − Vyy|/|Vzz|. In the methods other than HSE06, b and Vzz are from the principal values whose axes lie nearest to HSE06's. An atom's spin is the net spin, in electrons, of all the space that is nearer to it than to any other atom, so a vacancy's is shared among its neighbours. The parts by angular momentum are those within its PAW sphere, which misses much of a diffuse orbital and can take in some of a neighbour's. Places are in Å from the defect's middle. They and the axes are in the Cartesian frame of the primitive cell below. A small v is a vacancy.", "notes": ["In the search this charge was never the lowest, at any Fermi level in the gap, so it would be seen only out of equilibrium, as after light or irradiation."], "structure_in_HSE06": {"in_words": "One H lies between the sites, with 1 O at 0.98 Å. One O lies between the sites, with 4 In at 2.13 to 2.64 Å and 5 O at 2.42 to 2.64 Å. Those two atoms are 3.44 Å apart. Of the host's other atoms, these have drawn apart: In–O from 2.21 to 3.22 Å.", "atoms_as_element_x_y_z_spin": ["H -0.91 1.41 -0.37 0.00", "O 0.91 -1.41 0.37 0.79", "O -0.23 0.90 0.10 0.00", "O -1.96 0.90 -1.91 0.00", "O -1.97 2.87 0.35 0.00", "In 2.06 -0.47 1.91 -0.01", "In -0.51 -0.84 -1.18 0.00", "In -0.59 1.96 1.92 0.00", "O 3.22 -1.92 0.86 0.11", "In 2.25 -3.20 -0.73 0.00", "O -1.58 -1.81 0.43 0.09", "In 1.60 1.86 -0.77 0.00", "O 0.89 -1.93 2.95 0.00", "In -0.49 -3.18 1.75 0.00", "O 0.79 -2.40 -2.07 0.01", "In -3.51 1.86 -0.77 0.00", "O 0.38 3.26 -1.95 0.00", "O 0.84 3.21 0.85 0.00", "O 0.85 0.46 -2.33 0.00", "O 0.76 -4.27 0.35 0.00", "In -0.59 1.83 -3.31 0.00", "In -0.59 4.40 -0.40 0.00"]}, "spin_on_all_atoms_by_element": {"HSE06": {"H": 0.0, "In": -0.02, "O": 1.02}, "DD-PBE0": {"H": 0.0, "In": -0.02, "O": 1.02}, "r²SCAN": {"H": 0.0, "In": -0.02, "O": 1.02}, "PBEsol": {"H": 0.0, "In": -0.01, "O": 1.01}}, "isotopes": {"¹⁷O": {"I": "5/2", "γ/2π_MHz/T": -5.774, "Q_barn": -0.0256, "natural_abundance_percent": 0.038, "tests_on_radicals": {"with s-like spin": {"all_electron_a_in_HSE06_MHz": -275, "VASP's_error_percent": {"HSE06": 3, "r²SCAN": 15, "PBEsol": 6}}, "with pure p spin": {"all_electron_a_in_HSE06_MHz": -58.8, "VASP's_error_percent": {"HSE06": 5, "r²SCAN": 69, "PBEsol": 19}}, "VASP's_error_in_b_in_HSE06_percent": 2}}, "¹H": {"I": "1/2", "γ/2π_MHz/T": 42.577, "natural_abundance_percent": 99.9885, "tests_on_radicals": {"with s-like spin": {"all_electron_a_in_HSE06_MHz": 1440, "VASP's_error_percent": {"HSE06": 0, "r²SCAN": 1, "PBEsol": 0}}}}, "¹¹⁵In": {"I": "9/2", "γ/2π_MHz/T": 9.386, "Q_barn": 0.77, "natural_abundance_percent": 95.71, "tests_on_radicals": {"with s-like spin": {"all_electron_a_in_HSE06_MHz": 3007, "VASP's_error_percent": {"HSE06": -3, "r²SCAN": 0, "PBEsol": 1}}, "with pure p spin": {"all_electron_a_in_HSE06_MHz": -489, "VASP's_error_percent": {"HSE06": -3, "r²SCAN": 2, "PBEsol": -2}}, "VASP's_error_in_b_in_HSE06_percent": 0}}}, "about_the_shells": "No symmetry was imposed on the runs. The approximate point group has those of the crystal's operations that keep the nearby atoms within 0.07 Å (0.2 Å in a flexible network, if its bonds match), and the main spins and their couplings within 15%, in HSE06 or on a mesh if one was run. Spins and tensors are averaged over it, since the supercell and its k-point often have less symmetry than the defect. Where they split like nuclei by more than that, the group found is too low. A shell is the nuclei of one element that lie about as far from the defect's middle and whose principal values match within about 5% of the largest, by symmetry or by chance. Its values are their mean, and its place, neighbours and axis are those of one of them. Only the defect's own atoms, those with the most spin and the most strongly coupled are given, and none that lies nearly as close to the defect's image in the next cell. The values are for one frozen structure, whose spin can be gathered on fewer atoms than ESR finds. A real centre that hops or tunnels between like distortions shows their average, and one on another of the host's sites may differ.", "approximate_point_group": "C1", "shells": [{"nucleus": "¹⁷O", "count": 1, "role": "the defect's own and the one with the most spin in HSE06", "place_Å": "0.91 -1.41 0.37", "neighbours": "2 In at 2.13 to 2.18 Å and 1 O at 2.42 Å", "spin_on_each_atom": {"HSE06": 0.787, "DD-PBE0": 0.781, "r²SCAN": 0.72, "PBEsol": 0.615}, "spin_in_its_sphere_in_HSE06": {"s": 0.011, "p": 0.647}, "isotropic_a_MHz": {"HSE06": -39.0, "DD-PBE0": -37.4, "r²SCAN": -84.0, "PBEsol": -23.4}, "core's_part_of_a_in_HSE06_MHz": 103, "axial_b_MHz": {"HSE06": -119, "DD-PBE0": -118, "r²SCAN": -110, "PBEsol": -92.0}, "principal_values_in_HSE06_MHz": [-277, 80.6, 79.0], "axis_of_b_in_HSE06": "0.96 -0.13 -0.25", "quadrupole_coupling_eQVzz/h_MHz": {"HSE06": -13.9, "DD-PBE0": -13.8, "r²SCAN": -12.6, "PBEsol": -10.2}, "η_in_HSE06": 0.24}, {"nucleus": "¹H", "count": 1, "role": "the defect's own", "place_Å": "-0.91 1.41 -0.37", "from_the_nearest_atom_with_the_most_spin_Å": 3.44, "neighbours": "1 O at 0.98 Å", "spin_on_each_atom": {"HSE06": 0.001, "DD-PBE0": 0.001, "r²SCAN": 0.001, "PBEsol": 0.001}, "isotropic_a_MHz": {"HSE06": 0.72, "DD-PBE0": 0.74, "r²SCAN": 0.75, "PBEsol": 0.85}, "axial_b_MHz": {"HSE06": 1.75, "DD-PBE0": 1.74, "r²SCAN": 1.67, "PBEsol": 1.54}, "principal_values_in_HSE06_MHz": [4.21, -1.41, -0.65], "axis_of_b_in_HSE06": "-0.53 0.80 -0.29"}, {"nucleus": "¹¹⁵In", "count": 1, "place_Å": "-0.51 -0.84 -1.18", "from_the_nearest_atom_with_the_most_spin_Å": 2.18, "neighbours": "7 O at 2.16 to 2.39 Å and 1 H at 2.43 Å", "spin_on_each_atom": {"HSE06": -0.003, "DD-PBE0": -0.003, "r²SCAN": -0.002, "PBEsol": -0.001}, "spin_in_its_sphere_in_HSE06": {"s": -0.005, "p": -0.004, "d": 0.003}, "isotropic_a_MHz": {"HSE06": -137, "DD-PBE0": -135, "r²SCAN": -145, "PBEsol": -123}, "axial_b_MHz": {"HSE06": 2.96, "DD-PBE0": 3.03, "r²SCAN": 3.2, "PBEsol": 3.32}, "principal_values_in_HSE06_MHz": [-142, -138, -131], "axis_of_b_in_HSE06": "0.86 -0.20 0.47", "quadrupole_coupling_eQVzz/h_MHz": {"HSE06": 101, "DD-PBE0": 101, "r²SCAN": 95.5, "PBEsol": 91.2}, "η_in_HSE06": 0.76}, {"nucleus": "¹¹⁵In", "count": 1, "place_Å": "2.06 -0.47 1.91", "from_the_nearest_atom_with_the_most_spin_Å": 2.13, "neighbours": "6 O at 2.13 to 2.21 Å", "spin_on_each_atom": {"HSE06": -0.007, "DD-PBE0": -0.006, "r²SCAN": -0.006, "PBEsol": -0.005}, "spin_in_its_sphere_in_HSE06": {"s": -0.005, "p": -0.006}, "isotropic_a_MHz": {"HSE06": -132, "DD-PBE0": -129, "r²SCAN": -135, "PBEsol": -129}, "axial_b_MHz": {"HSE06": 1.51, "DD-PBE0": 1.45, "r²SCAN": 1.36, "PBEsol": 0.62}, "principal_values_in_HSE06_MHz": [-134, -132, -128], "quadrupole_coupling_eQVzz/h_MHz": {"HSE06": 226, "DD-PBE0": 225, "r²SCAN": 213, "PBEsol": 215}, "η_in_HSE06": 0.25}, {"nucleus": "¹¹⁵In", "count": 1, "place_Å": "2.25 -3.20 -0.73", "from_the_nearest_atom_with_the_most_spin_Å": 2.5, "neighbours": "6 O at 2.13 to 2.26 Å", "spin_on_each_atom": {"HSE06": -0.004, "DD-PBE0": -0.004, "r²SCAN": -0.004, "PBEsol": -0.002}, "spin_in_its_sphere_in_HSE06": {"s": -0.004, "p": -0.004, "d": 0.002}, "isotropic_a_MHz": {"HSE06": -109, "DD-PBE0": -106, "r²SCAN": -102, "PBEsol": -72.0}, "axial_b_MHz": {"HSE06": -2.43, "DD-PBE0": -2.4, "r²SCAN": -2.26, "PBEsol": -1.47}, "principal_values_in_HSE06_MHz": [-113, -108, -105], "axis_of_b_in_HSE06": "0.20 0.73 0.66", "quadrupole_coupling_eQVzz/h_MHz": {"HSE06": 162, "DD-PBE0": 162, "r²SCAN": 155, "PBEsol": 153}, "η_in_HSE06": 0.62}, {"nucleus": "¹⁷O", "count": 1, "place_Å": "3.22 -1.92 0.86", "from_the_nearest_atom_with_the_most_spin_Å": 2.42, "neighbours": "4 In at 2.12 to 2.26 Å and 1 O at 2.42 Å", "spin_on_each_atom": {"HSE06": 0.106, "DD-PBE0": 0.109, "r²SCAN": 0.129, "PBEsol": 0.154}, "spin_in_its_sphere_in_HSE06": {"s": 0.004, "p": 0.097}, "isotropic_a_MHz": {"HSE06": -30.0, "DD-PBE0": -29.4, "r²SCAN": -34.5, "PBEsol": -22.5}, "core's_part_of_a_in_HSE06_MHz": 15.8, "axial_b_MHz": {"HSE06": -18.9, "DD-PBE0": -19.2, "r²SCAN": -22.2, "PBEsol": -25.0}, "principal_values_in_HSE06_MHz": [-67.7, -11.3, -11.0], "axis_of_b_in_HSE06": "0.95 -0.14 0.29", "quadrupole_coupling_eQVzz/h_MHz": {"HSE06": -1.12, "DD-PBE0": -1.14, "r²SCAN": -1.39, "PBEsol": -1.87}, "η_in_HSE06": 0.76}, {"nucleus": "¹⁷O", "count": 1, "place_Å": "-1.58 -1.81 0.43", "from_the_nearest_atom_with_the_most_spin_Å": 2.52, "neighbours": "4 In at 2.16 to 2.22 Å", "spin_on_each_atom": {"HSE06": 0.092, "DD-PBE0": 0.094, "r²SCAN": 0.112, "PBEsol": 0.134}, "spin_in_its_sphere_in_HSE06": {"s": 0.004, "p": 0.085}, "isotropic_a_MHz": {"HSE06": -23.2, "DD-PBE0": -22.6, "r²SCAN": -26.7, "PBEsol": -15.8}, "core's_part_of_a_in_HSE06_MHz": 14.0, "axial_b_MHz": {"HSE06": -16.4, "DD-PBE0": -16.7, "r²SCAN": -19.3, "PBEsol": -21.8}, "principal_values_in_HSE06_MHz": [-56.0, -6.83, -6.69], "axis_of_b_in_HSE06": "0.97 0.24 0.02", "quadrupole_coupling_eQVzz/h_MHz": {"HSE06": -1.1, "DD-PBE0": -1.11, "r²SCAN": -1.19, "PBEsol": -1.48}, "η_in_HSE06": 0.67}, {"nucleus": "¹¹⁵In", "count": 1, "place_Å": "-0.49 -3.18 1.75", "from_the_nearest_atom_with_the_most_spin_Å": 2.64, "neighbours": "6 O at 2.17 to 2.24 Å", "spin_on_each_atom": {"HSE06": -0.004, "DD-PBE0": -0.004, "r²SCAN": -0.004, "PBEsol": -0.004}, "spin_in_its_sphere_in_HSE06": {"s": -0.002, "p": -0.003}, "isotropic_a_MHz": {"HSE06": -49.9, "DD-PBE0": -48.6, "r²SCAN": -43.0, "PBEsol": -34.9}, "axial_b_MHz": {"HSE06": -1.89, "DD-PBE0": -1.87, "r²SCAN": -1.78, "PBEsol": -1.34}, "principal_values_in_HSE06_MHz": [-53.7, -48.3, -47.8], "axis_of_b_in_HSE06": "0.00 0.82 -0.57", "quadrupole_coupling_eQVzz/h_MHz": {"HSE06": 166, "DD-PBE0": 165, "r²SCAN": 155, "PBEsol": 153}, "η_in_HSE06": 0.18}], "agreement_between_methods": {"about": "Each is against HSE06. The overlap is 1 − Σ|s − s′|/Σ(|s| + |s′|) over all atoms, and is 1 where their spins are the same. The counts and the mean are over the shells above that have a principal value of 5 MHz or more in HSE06, and the mean is of the changes' sizes, in the principal value whose axis lies nearest to that of HSE06's largest. DD-PBE0 has nearly HSE06's share of exact exchange in this host, so their agreement is little test.", "DD-PBE0": {"overlap_of_the_atoms'_spins": 0.99, "shells_with_the_same_sign_of_a": "7 of 7", "same_strongest_shell": true, "mean_change_in_the_largest_principal_value_percent": 1}, "r²SCAN": {"overlap_of_the_atoms'_spins": 0.93, "shells_with_the_same_sign_of_a": "7 of 7", "same_strongest_shell": true, "mean_change_in_the_largest_principal_value_percent": 10}, "PBEsol": {"overlap_of_the_atoms'_spins": 0.83, "shells_with_the_same_sign_of_a": "7 of 7", "same_strongest_shell": true, "mean_change_in_the_largest_principal_value_percent": 17}}, "host_crystal": {"space_group": "Ia-3", "primitive_cell_Å": ["5.0785 5.0785 5.0785", "5.0785 -5.0785 -5.0785", "-5.0785 5.0785 -5.0785"], "supercell_matrix": [[-1, 1, 0], [-1, -1, -2], [-1, -2, -1]], "nearest_image_Å": 14.4}, "run_times": ["a rough start in PBEsol or PBEsol+U, an HSE06 relaxation, and the couplings in HSE06 and then in the three other methods, in VASP (162 atoms): 10,215 s on 32 vCPUs (AMD EPYC)."]}